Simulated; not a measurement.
{"property": "formation energy and charge levels of a defect in a 2D semiconductor or insulator", "host": "monolayer HfSe₂ (1T)", "formula": "HfSe2", "defect": "Ge on a site of Se", "symbol": "Ge_Se", "series": ["Atoms on a site of Se, in monolayer HfSe₂, with what is put in changing", "Monolayers with Ge on the site of an anion, with the host changing"], "method": "Plane-wave PAW DFT in our DFT code, on a free-standing monolayer that repeats only in its plane, with no symmetry and no vibrations. r²SCAN+rVV10 made 87 rough relaxations in a cell of 36 sites at one k-point, from different sites, remade bonds, random moves and net spins, and from the lowest neutral shapes among 120 relaxations in a learned potential. The search had no starts from the learned potential PET-MAD. In 3,051 other cases its starts gave a neutral form over 0.1 eV (4% of a typical gap) below the other first starts' in 1.0%, and such a form of another defect in 2.4%. That test covered only neutral states. r²SCAN+rVV10 relaxed the lowest few at each charge in the main cell of 108 sites at Γ, and HSE06, which has no dispersion here, relaxed the lowest few of those, and each charge's shape at the next. r²SCAN+rVV10 also tried HSE06's lowest. rev-vdW-DF2 relaxed only r²SCAN+rVV10's lowest, or failing that HSE06's. Each of these three functionals has its own lattice, which is held. Forces were brought under 0.025 eV/Å. The charges from −2 to +2 were tried. The screened hybrid is a single point on HSE06's structure. It is r²SCAN with a share of exact exchange that follows the sheet's calculated screening, from 8% at short range to 100% at long range. Spin–orbit coupling is only in the values that name it, which are single points with any moment along the normal. Each listed charge's lowest state in the main cell was tested by our DFT code's search for lower electronic states. A charged cell is corrected to a lone defect by our own form of the dielectric-slab correction (after Komsa and others, Phys. Rev. X 4, 031044), with r²SCAN+rVV10's static polarisabilities and the far atoms' potentials.", "lab_check_and_known_error": "This kind missed its lab check for levels, sites and ionisation energies, and passed it for the type of doping. The levels were measured by tunnelling in Mo and W dichalcogenides on substrates, while these sheets are free, and are themselves uncertain by 0.1 to 0.35 eV. With spin–orbit shifts added, HSE06's one-electron levels missed 21 measured depths by 0.30 eV on average (14% of the gap, against a mark of 10%), mostly by being shallower, and ordered 87% of clearly different pairs rightly. Its charge transition levels missed 12 by 0.29 eV (15%), the screened hybrid's by 0.27 (14%), and both ordered only 55% rightly. HSE06 had the measured type of doping in 24 of 26 cases, and the site, shape or spin in 10 of 14, some of them measured on thicker crystals, and two hosts' ionisation energies missed by 3% on average. Before doubtful measurements were set aside those were 25 of 29, 10 of 15 and, for three hosts, 6%. No formation energy was checked against a measurement. In r²SCAN+rVV10, and mostly in Mo and W dichalcogenides, a cell about twice as large moved formation energies and levels by 0.02 eV on average (under 1% of the mean energy or gap), though a shallow carrier's can move by 0.2. In that functional VASP repeated 49 formation energies to 0.02 eV on average (0.7% of their mean size), and 99 levels to under 0.01 eV (0.3% of the gap). In 59 cases from across this kind, a search with three times the starts found an HSE06 state that was over 0.1 eV lower (4% of a typical gap) at 10 of 195 charges, by up to 0.85 eV, though at none in a Mo or W dichalcogenide.", "definitions": "A defect counts as named while its guests stay near their sites and no other atom leaves its own by most of a bond. Other defects of the same atoms, such as swaps, weren't searched in full. Charge transition levels are thermodynamic, between the lowest shapes and spins found at each charge, and include the weakly screened energy of charging a sheet in vacuum. Of the band gaps, only the screened hybrid's and G₀W₀'s have that energy too, so a level just beyond another method's edge (a negative depth) can be inside a free sheet's gap. The screened hybrid's depths can be a few tenths of an eV too large, as its gap is mostly wider than G₀W₀'s and lacks spin–orbit coupling. A substrate or a dielectric would narrow the gap, and make donors and acceptors shallower. A carrier spreads over the cell if its mean weight on the outer half of the atoms is over 60% of that on all. A charge that is only such a carrier isn't counted, and a method that doesn't hold a charge has no value for its levels. A defect that is positive at mid-gap acts as a donor, and one that is negative as an acceptor, while a neutral one may still be a deep trap. There two charges are given where a level lies within 0.1 eV, and a neutral defect's spread carrier counts as given up. The screening length is 2π times the in-plane polarisability. One-electron levels are Kohn–Sham eigenvalues above that method's valence band, aligned by the far atoms with no charge correction. They're among the ten bands on either side of the last filled one, less those that spread over the cell. Without spin or spin–orbit coupling each holds two electrons. HSE06's solid reservoirs have r²SCAN+rVV10's cells, which are scaled to its own minimum unless they hold layers, chains or molecules. In a limit that is rich in one of the host's elements, the monolayer sets the other's, and no further compound is considered. A method in which the monolayer is unstable against its elements has no such limits. Heights count from the bent sheet, and nearest atoms are in Å from the defect's middle, with z along the normal. Moments are Hirshfeld's. A small v is a vacancy.", "notes": ["Ge_Se(0) is counted, in r²SCAN+rVV10 and the runs that start from it, with a net spin of 2 μB and another shape. There: One Ge lies 0.25 Å outwards from a site of Se, with 3 Hf at 2.83 Å.", "Ge_Se(0) has another spin within 0.05 eV in HSE06, so its spin is undecided.", "In HSE06 the charge -2 is stable over less than 0.15 eV, which is within the method's error."], "host_values": {"lattice_constants_Å": {"HSE06": [3.771], "r²SCAN+rVV10": [3.755], "rev-vdW-DF2": [3.75]}, "bonds_in_HSE06_Å": {"Hf–Se": [2.68]}, "band_gap_eV": {"HSE06": 1.36, "screened hybrid": 2.06, "r²SCAN+rVV10": 0.95, "rev-vdW-DF2": 0.57, "r²SCAN+rVV10 with spin–orbit coupling": 0.78, "G₀W₀ from r²SCAN, on HSE06's structure": 2.03}, "valence_band_from_the_vacuum_eV": {"HSE06": -6.14, "screened hybrid": -6.49, "r²SCAN+rVV10": -5.9, "rev-vdW-DF2": -5.69, "r²SCAN+rVV10 with spin–orbit coupling": -5.71}, "static_screening_length_in_r²SCAN+rVV10_Å": 133.8, "formation_energy_eV_per_formula_unit": {"HSE06": -4.65, "r²SCAN+rVV10": -4.4, "rev-vdW-DF2": -3.82}}, "formation_energy_when_neutral_eV": {"caution": "Some of these results are doubtful; see the notes after them.", "from diamond-structure Ge and solid Se (P3_121)": {"HSE06": 4.35, "r²SCAN+rVV10": 4.25, "rev-vdW-DF2": 3.72}, "on the two limits": "They are lower bounds, since a guest's own compounds with the host's elements may form first, which can raise them by several eV.", "Hf-rich, with Ge from diamond-structure Ge": {"HSE06": 2.02, "r²SCAN+rVV10": 2.05, "rev-vdW-DF2": 1.81}, "Se-rich, with Ge from diamond-structure Ge": {"HSE06": 4.35, "r²SCAN+rVV10": 4.25, "rev-vdW-DF2": 3.72}, "notes_on_the_results": {"caution": ["At the charge 0, r²SCAN+rVV10 has another shape or spin than HSE06, and rev-vdW-DF2 starts from that."]}}, "charge_with_the_Fermi_level_at_mid_gap": {"HSE06": "+2", "screened hybrid": "+2 or 0", "r²SCAN+rVV10": "+2 or +1 or 0", "rev-vdW-DF2": "+1"}, "charges_stable_within_the_gap": {"HSE06": [2, 0, -1, -2], "screened hybrid": [2, 0, -1, -2]}, "charge_transition_levels": [{"transition": "(+2/+1)", "caution": "Some of these results are doubtful; see the notes after them.", "from_the_vacuum_eV": {"HSE06": -5.3, "screened hybrid": -5.31, "r²SCAN+rVV10": -5.43, "rev-vdW-DF2": -5.6, "r²SCAN+rVV10 with spin–orbit coupling": -5.42}, "above_the_valence_band_eV": {"HSE06": 0.83, "screened hybrid": 1.18, "r²SCAN+rVV10": 0.47, "rev-vdW-DF2": 0.09, "r²SCAN+rVV10 with spin–orbit coupling": 0.3}, "below_the_conduction_band_eV": {"HSE06": 0.53, "screened hybrid": 0.87, "r²SCAN+rVV10": 0.49, "rev-vdW-DF2": 0.47, "r²SCAN+rVV10 with spin–orbit coupling": 0.49}, "notes_on_the_results": {"caution": ["A carrier spreads over the cell, so this is a shallow, band-like level whose depth is mostly set by the cell's size, above all in the screened hybrid. In r²SCAN+rVV10 it moves by +0.02 eV from Γ to the zone's boundary. In HSE06 the charge +1 is never the lowest (negative U)."]}}, {"transition": "(+1/0)", "caution": "Some of these results are doubtful; see the notes after them.", "from_the_vacuum_eV": {"HSE06": -5.32, "screened hybrid": -5.48, "r²SCAN+rVV10": -5.4, "rev-vdW-DF2": -5.12, "r²SCAN+rVV10 with spin–orbit coupling": -5.42}, "above_the_valence_band_eV": {"HSE06": 0.82, "screened hybrid": 1.02, "r²SCAN+rVV10": 0.49, "rev-vdW-DF2": 0.57, "r²SCAN+rVV10 with spin–orbit coupling": 0.3}, "below_the_conduction_band_eV": {"HSE06": 0.54, "screened hybrid": 1.04, "r²SCAN+rVV10": 0.46, "rev-vdW-DF2": 0.0, "r²SCAN+rVV10 with spin–orbit coupling": 0.48}, "notes_on_the_results": {"caution": ["A carrier spreads over the cell at one of the two charges, so this value depends on the cell's size. In r²SCAN+rVV10 it moves by -0.13 eV from Γ to the zone's boundary. At the charge 0, r²SCAN+rVV10 has another shape or spin than HSE06, and rev-vdW-DF2 starts from that. In HSE06 the charge +1 is never the lowest (negative U)."]}}, {"transition": "(0/-1)", "caution": "Some of these results are doubtful; see the notes after them.", "from_the_vacuum_eV": {"HSE06": -5.1, "screened hybrid": -5.25, "r²SCAN+rVV10": -5.15, "rev-vdW-DF2": -5.17, "r²SCAN+rVV10 with spin–orbit coupling": -5.14}, "above_the_valence_band_eV": {"HSE06": 1.03, "screened hybrid": 1.24, "r²SCAN+rVV10": 0.75, "rev-vdW-DF2": 0.52, "r²SCAN+rVV10 with spin–orbit coupling": 0.57}, "below_the_conduction_band_eV": {"HSE06": 0.33, "screened hybrid": 0.81, "r²SCAN+rVV10": 0.21, "rev-vdW-DF2": 0.05, "r²SCAN+rVV10 with spin–orbit coupling": 0.21}, "notes_on_the_results": {"caution": ["At the charge 0, r²SCAN+rVV10 has another shape or spin than HSE06, and rev-vdW-DF2 starts from that."]}}, {"transition": "(-1/-2)", "from_the_vacuum_eV": {"HSE06": -4.83, "screened hybrid": -4.89, "r²SCAN+rVV10": -4.85, "rev-vdW-DF2": -4.9, "r²SCAN+rVV10 with spin–orbit coupling": -4.84}, "above_the_valence_band_eV": {"HSE06": 1.3, "screened hybrid": 1.61, "r²SCAN+rVV10": 1.04, "rev-vdW-DF2": 0.8, "r²SCAN+rVV10 with spin–orbit coupling": 0.87}, "below_the_conduction_band_eV": {"HSE06": 0.06, "screened hybrid": 0.45, "r²SCAN+rVV10": -0.09, "rev-vdW-DF2": -0.23, "r²SCAN+rVV10 with spin–orbit coupling": -0.09}}, {"transition": "(+2/0)", "caution": "Some of these results are doubtful; see the notes after them.", "from_the_vacuum_eV": {"HSE06": -5.31, "screened hybrid": -5.39, "r²SCAN+rVV10": -5.42, "rev-vdW-DF2": -5.36, "r²SCAN+rVV10 with spin–orbit coupling": -5.42}, "above_the_valence_band_eV": {"HSE06": 0.83, "screened hybrid": 1.1, "r²SCAN+rVV10": 0.48, "rev-vdW-DF2": 0.33, "r²SCAN+rVV10 with spin–orbit coupling": 0.3}, "below_the_conduction_band_eV": {"HSE06": 0.53, "screened hybrid": 0.96, "r²SCAN+rVV10": 0.47, "rev-vdW-DF2": 0.24, "r²SCAN+rVV10 with spin–orbit coupling": 0.48}, "notes_on_the_results": {"caution": ["At the charge 0, r²SCAN+rVV10 has another shape or spin than HSE06, and rev-vdW-DF2 starts from that."]}}], "agreement_of_the_methods": "HSE06, r²SCAN+rVV10 and rev-vdW-DF2 agree on the sign of the formation energy from the elements, and span 0.63 eV, or 14% of the largest. HSE06, screened hybrid, r²SCAN+rVV10 and rev-vdW-DF2 disagree on its charge at mid-gap, though a level lies close to there. From the vacuum, the 4 functionals' (+2/+1) levels span 0.30 eV, or 22% of HSE06's gap. From the vacuum, the 4 functionals' (+1/0) levels span 0.36 eV, or 26% of HSE06's gap. From the vacuum, the 4 functionals' (0/-1) levels span 0.15 eV, or 11% of HSE06's gap. From the vacuum, the 4 functionals' (-1/-2) levels span 0.07 eV, or 5% of HSE06's gap. From the vacuum, the 4 functionals' (+2/0) levels span 0.11 eV, or 8% of HSE06's gap.", "states": [{"charge": 2, "method": "HSE06", "net_spin_μB": 0, "structure": "One Ge lies 0.68 Å outwards and 1.38 Å sideways from a site of Se, with 2 Se at 2.60 Å and 2 Hf at 3.17 Å. From it, that site's other neighbours are 1 Hf at 4.51 Å. The sheet bends by 0.3 Å across the cell.", "Bader_charges_e": ["Ge +0.19"], "one_electron_levels_in_the_gap_eV": {"HSE06": ["0.12: filled, 39% on Ge, 33% on Se, 28% on Hf"], "r²SCAN+rVV10 with spin–orbit coupling": []}, "charge_correction_eV": 1.77, "nearest_atoms": ["Ge -0.60 -0.35 1.97", "Se -1.23 -2.78 1.33", "Se -3.02 0.32 1.33", "Hf 0.56 -1.92 -0.52", "Hf -1.38 1.44 -0.52", "Hf 2.72 1.57 -0.42", "Se -1.23 3.40 1.28", "Se 2.33 -2.77 1.28", "Se 4.25 0.38 1.34", "Se 2.45 3.49 1.34", "Hf -3.21 -1.85 -0.30", "Se 0.64 2.49 -1.80", "Se 2.48 -0.69 -1.80", "Se -1.39 -0.80 -1.96"]}, {"charge": 1, "method": "HSE06", "net_spin_μB": 1, "structure": "One Ge lies 0.65 Å outwards and 1.38 Å sideways from a site of Se, with 2 Se at 2.61 Å and 2 Hf at 3.12 Å. From it, that site's other neighbours are 1 Hf at 4.49 Å. The sheet bends by 0.3 Å across the cell.", "largest_moments_μB": ["Hf 0.05"], "Bader_charges_e": ["Ge +0.14"], "electrons_spread_over_the_cell": 1, "one_electron_levels_in_the_gap_eV": {"HSE06": ["0.07: up, filled, 39% on Ge, 34% on Se, 27% on Hf", "0.09: down, filled, 40% on Ge, 33% on Se, 27% on Hf"], "r²SCAN+rVV10 with spin–orbit coupling": []}, "charge_correction_eV": 0.47, "nearest_atoms": ["Ge -0.60 -0.35 1.97", "Se -1.26 -2.79 1.36", "Se -3.05 0.31 1.36", "Hf -1.39 1.43 -0.48", "Hf 0.54 -1.91 -0.48", "Hf 2.72 1.57 -0.38", "Se -1.23 3.40 1.32", "Se 2.33 -2.77 1.32", "Se 4.25 0.38 1.38", "Se 2.46 3.49 1.38", "Hf -3.22 -1.86 -0.28", "Se 0.64 2.49 -1.76", "Se 2.47 -0.69 -1.76", "Se -1.38 -0.79 -1.93"], "next_states_found": [{"higher_by_eV": {"HSE06": 0.02}, "net_spin_μB": 1, "structure": "One Ge lies 0.48 Å inwards and 0.47 Å sideways from a site of Se, with 1 Se at 2.64 Å and 3 Hf at 2.67 (×2) and 3.00 Å."}, {"higher_by_eV": {"HSE06": 0.1}, "net_spin_μB": 3, "structure": "One Ge lies 0.13 Å outwards from a site of Se, with 3 Hf at 2.94 Å. The sheet bends by 0.1 Å across the cell."}]}, {"charge": 0, "method": "HSE06", "net_spin_μB": 0, "structure": "One Ge lies 0.38 Å inwards and 0.41 Å sideways from a site of Se, with 3 Hf at 2.62 (×2) and 2.86 Å and 1 Se at 2.71 Å. The sheet bends by 0.2 Å across the cell.", "Bader_charges_e": ["Ge -0.66"], "one_electron_levels_in_the_gap_eV": {"HSE06": ["0.11: filled, 58% on Se, 22% on Ge, 20% on Hf", "0.57: filled, 38% on Se, 33% on Ge, 30% on Hf"], "r²SCAN+rVV10 with spin–orbit coupling": ["0.12: filled", "0.73 (×2): empty"]}, "nearest_atoms": ["Ge 0.00 0.00 1.23", "Hf 0.59 -2.27 0.08", "Hf -1.68 1.65 0.09", "Hf 2.15 1.24 -0.18", "Se -1.28 -0.73 -1.04", "Se -1.47 -3.19 1.69", "Se -3.50 0.32 1.69", "Se 2.19 3.39 1.46", "Se 4.03 0.21 1.46", "Se 0.24 2.49 -1.61", "Se 2.28 -1.03 -1.62", "Se 2.41 -3.16 1.64", "Se -1.53 3.67 1.64", "Hf -3.37 -1.94 0.27"], "next_states_found": [{"higher_by_eV": {"HSE06": 0.01}, "net_spin_μB": 2, "structure": "One Ge lies 0.30 Å outwards from a site of Se, with 3 Hf at 2.88 (×2) and 2.89 Å."}, {"higher_by_eV": {"HSE06": 0.16}, "net_spin_μB": 0, "structure": "One Ge lies 0.30 Å outwards from a site of Se, with 3 Hf at 2.87 Å."}]}, {"charge": -1, "method": "HSE06", "net_spin_μB": 1, "structure": "One Ge lies 0.16 Å outwards from a site of Se, with 3 Hf at 2.61 and 2.73 (×2) Å.", "largest_moments_μB": ["Ge 0.46", "Hf 0.18", "Hf 0.05"], "Bader_charges_e": ["Ge -0.92"], "one_electron_levels_in_the_gap_eV": {"HSE06": ["0.12: up, filled, 39% on Ge, 37% on Se, 25% on Hf", "0.20: up, filled, 62% on Se, 20% on Ge, 19% on Hf", "0.32: up, filled, 51% on Se, 25% on Ge, 25% on Hf", "0.32: down, filled, 37% on Ge, 32% on Se, 31% on Hf", "0.43: down, filled, 42% on Se, 29% on Ge, 29% on Hf", "1.22: down, empty, 41% on Hf, 32% on Ge, 28% on Se"], "r²SCAN+rVV10 with spin–orbit coupling": ["0.08: filled", "0.19: filled", "0.23: filled", "0.60: empty"]}, "charge_correction_eV": 0.44, "nearest_atoms": ["Ge 0.00 0.00 1.72", "Hf -0.01 -2.06 0.12", "Hf -1.85 0.99 -0.02", "Hf 1.84 1.01 -0.02", "Se -1.87 3.18 1.54", "Se 1.87 3.20 1.55", "Se 1.90 -3.28 1.61", "Se -1.93 -3.29 1.61", "Se 3.80 -0.02 1.55", "Se -3.81 -0.03 1.55", "Se 1.89 -1.17 -1.55", "Se -1.91 -1.17 -1.56", "Se 0.00 2.16 -1.61"]}, {"charge": -2, "method": "HSE06", "net_spin_μB": 0, "structure": "One Ge lies 0.12 Å outwards from a site of Se, with 3 Hf at 2.58 Å.", "Bader_charges_e": ["Ge -1.18"], "one_electron_levels_in_the_gap_eV": {"HSE06": ["0.35: filled, 36% on Ge, 36% on Hf, 28% on Se", "0.45 (×2): filled, 37% on Se, 32% on Ge, 31% on Hf"], "r²SCAN+rVV10 with spin–orbit coupling": ["0.09 (×2): filled", "0.20 (×2): filled", "0.27 (×2): filled"]}, "charge_correction_eV": 1.79, "nearest_atoms": ["Ge 0.00 0.00 1.78", "Hf 0.00 -2.05 0.20", "Hf -1.77 1.02 0.20", "Hf 1.77 1.02 0.20", "Se -1.90 -1.10 -1.46", "Se 1.90 -1.10 -1.46", "Se 0.00 2.19 -1.46", "Se 3.83 -0.01 1.66", "Se -1.90 3.32 1.65", "Se 1.90 3.32 1.65", "Se -3.83 -0.01 1.66", "Se 1.92 -3.31 1.66", "Se -1.93 -3.31 1.66"]}], "lowest_neutral_shapes_of_the_search": [{"method": "r²SCAN+rVV10, roughly, in the small cell", "above_the_lowest_eV": 0.0, "net_spin_μB": 2, "structure": "One Ge lies 0.07 Å sideways from a site of Se, with 3 Hf at 2.75 and 2.77 (×2) Å."}, {"method": "r²SCAN+rVV10, roughly, in the small cell", "above_the_lowest_eV": 0.2, "net_spin_μB": 0, "structure": "One Ge lies 0.34 Å inwards and 0.34 Å sideways from a site of Se, with 3 Hf at 2.62 (×2) and 2.80 Å and 1 Se at 2.82 Å."}, {"method": "r²SCAN+rVV10, roughly, in the small cell", "above_the_lowest_eV": 0.36, "net_spin_μB": 0, "structure": "One Ge lies 0.12 Å outwards and 0.34 Å sideways from a site of Se, with 1 Se at 2.57 Å and 3 Hf at 2.73, 2.76 and 2.81 Å. Of the host's atoms, these have drawn apart: Hf–Se from 2.67 to 3.64 Å."}, {"method": "r²SCAN+rVV10, roughly, in the small cell", "above_the_lowest_eV": 0.48, "net_spin_μB": 0, "structure": "One Ge lies 0.23 Å outwards and 0.08 Å sideways from a site of Se, with 3 Hf at 2.78 (×2) and 2.90 Å."}], "run_times": ["r²SCAN+rVV10 single point in our DFT code (36 atoms): 17 s on 4 vCPUs (AMD EPYC).", "r²SCAN+rVV10 rough relaxations of the search, up to eight in turn, in our DFT code, 17 runs (36 atoms): 66 to 1,479 s each on 4 vCPUs (AMD EPYC 9755).", "relaxations with a learned potential, and not DFT (36 atoms): 5 s on one shared H100.", "r²SCAN+rVV10 single point in our DFT code, 7 runs (108 atoms): 53 to 331 s each on 16 vCPUs (AMD EPYC, AMD EPYC 9755, Intel Xeon 6975P-C).", "r²SCAN+rVV10 relaxation in our DFT code, 16 runs (108 atoms): 223 to 3,145 s each on 16 vCPUs (AMD EPYC 9755, Intel Xeon 6975P-C, Intel Xeon Platinum 8375C).", "HSE06 single point in our DFT code (108 atoms): 14 s on one H200.", "HSE06 relaxation in our DFT code, 16 runs (108 atoms): 15 to 60 s each on one H100.", "HSE06 search for a lower electronic state in our DFT code, 7 runs (108 atoms): 47 to 73 s each on one H100.", "r²SCAN+rVV10 search for a lower electronic state in our DFT code, 7 runs (108 atoms): 527 to 1,138 s each on 16 vCPUs (AMD EPYC 9755, Intel Xeon 6975P-C).", "screened hybrid single point in our DFT code (108 atoms): 35 s on one H200.", "screened hybrid single point with a search for a lower electronic state in our DFT code, 5 runs (108 atoms): 67 to 180 s each on one H100.", "rev-vdW-DF2 single point in our DFT code (108 atoms): 38 s on 16 vCPUs (AMD EPYC).", "rev-vdW-DF2 relaxation with a search for a lower electronic state in our DFT code, 5 runs (108 atoms): 123 to 566 s each on 16 vCPUs (AMD EPYC 9755, Intel Xeon 6975P-C).", "r²SCAN+rVV10 spin–orbit single point in our DFT code (108 atoms): 21 s on one H100.", "r²SCAN+rVV10 spin–orbit single point with a search for a lower electronic state in our DFT code, 5 runs (108 atoms): 27 to 77 s each on one H100."]}